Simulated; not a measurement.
{"formula": "Cu4Au", "space_group": "Immm", "property": "Mössbauer parameters", "of": {"nucleus": "197Au"}, "method": {"name": "r²SCAN", "program": "dft", "known_error": "Those of linear gold(I) were 11 to 38% too small, and those of square-planar gold(III) up to 1.9 mm/s off, most of all where the measured one is near zero."}, "notes": ["Spin–orbit coupling is left out, which can move the gradients at and beside Au. In our tests it moved some heavy elements' by next to nothing, and Bi's in Bi₂Se₃ by over half.", "Where the asymmetry is near 1, the signs and Vzz's axis say little.", "The remaining notes are on the crystal's structure and ground state.", "Another structure of this formula, one from Alexandria in space group I4/m, lies 15 meV per atom below the crystal."], "values": {"sites": {"Au": {"isomer_shift_mm_per_s": null, "quadrupole_splitting_mm_per_s": 1.47, "Vzz_1e21_V_per_m2": 12.0, "asymmetry": 0.99}}}, "structure": {"cell": {"a": 2.684, "b": 3.514, "c": 13.515}, "sites": [["Cu", "4i", 0, 0, 0.2032], ["Cu", "4i", 0, 0, 0.3879], ["Au", "2a", 0, 0, 0]], "relaxed_in": "r²SCAN", "starting_structure": "a calculated one from the Alexandria database"}, "ground_state": {"method": "r²SCAN", "program": "dft", "energy_above_hull_meV_per_atom": 26, "magnetic_order": "none"}, "notes_on_the_results": {"notes": ["The parameters are for atoms at rest. Velocities are for the γ ray of 77.3 keV. The splitting has the sign of eQVzz, for the ground level's tabulated quadrupole moment Q of +547 mb (Stone, IAEA, INDC(NDS)-0833, 2021).", "At Au the isomer shift comes out as +2.20 mm/s.", "At Au the asymmetry is so near 1 that the quadrupole splitting and Vzz have no sign.", "By Löwdin's projections in the DFT code, Au's d orbitals hold 9.74 electrons, and dxy + dx²−y² − (dxz + dyz)/2 − dz² is +0.03, with z along the axis of Vzz. These counts move charge from anions to cations, so they compare only between sites with like neighbours, and to about 0.03 electron. A positive imbalance makes Vzz more positive, but uneven p orbitals, which aren't counted, often outweigh it.", "The isomer shift is against a source in Pt, from the density at the nucleus by a straight line that is fitted to the measured shifts of 12 sites. It misses those by nearly a fifth of their range, so the shift isn't given as a value."]}, "run_times": {"this_property": ["r²SCAN single point with electric field gradients (5 atoms, 6,480 k-points): 2.2 min on 4 vCPUs (Intel Xeon).", "r²SCAN single point with electric field gradients on a coarser k-mesh as a check (5 atoms, 3,125 k-points): 17 s on 4 vCPUs (Intel Xeon).", "r²SCAN single point (5 atoms, 1,620 k-points): 22 s on 4 vCPUs (AMD EPYC).", "Together these used 12 vCPU-minutes."]}}